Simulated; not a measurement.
{"formula": "Nb2Ru5GaSi2", "space_group": "P4/mbm", "property": "electric field gradients and quadrupole couplings", "method": {"name": "r²SCAN", "program": "dft", "known_error": "In our tests on 74 crystals, 83 quadrupole couplings of various elements lay typically 10% from the measured ones, and within 25% four times in five, though small ones can be far off."}, "notes": ["The gradients are for atoms at rest. Vzz is the tensor's principal value of largest size. A coupling is the size of eQVzz/h, for the isotope's tabulated quadrupole moment Q (Stone, IAEA, INDC(NDS)-0833, 2021). A site's number counts its element's sites in the structure's order."], "caution": "Some of these results are doubtful; see the notes after them.", "values": {"sites": {"Nb": {"Vzz_1e21_V_per_m2": 8.63, "asymmetry": 0.49, "isotope": "93Nb", "quadrupole_coupling_size_MHz": 66.7, "highest_NQR_line_MHz": 10.9}, "Ru1": {"Vzz_1e21_V_per_m2": 9.56, "asymmetry": 0.71, "isotope": "101Ru", "quadrupole_coupling_size_MHz": 106, "highest_NQR_line_MHz": 29.5}, "Ru2": {"Vzz_1e21_V_per_m2": -4.91, "asymmetry": 0.24, "isotope": "101Ru", "quadrupole_coupling_size_MHz": 54.6, "highest_NQR_line_MHz": 16.2}, "Ga": {"Vzz_1e21_V_per_m2": 2.85, "asymmetry": 0.0, "Vzz_axis": "along c", "isotope": "69Ga", "quadrupole_coupling_size_MHz": 11.8, "highest_NQR_line_MHz": 5.89}, "Si": {"Vzz_1e21_V_per_m2": 0.78, "asymmetry": 0.58}}}, "structure": {"cell": {"a": 9.639, "c": 3.082}, "sites": [["Nb", "4g", 0.1741, 0.6741, 0], ["Ru", "2c", 0, 0.5, 0.5], ["Ru", "8j", 0.0639, 0.2053, 0.5], ["Ga", "2a", 0, 0, 0], ["Si", "4g", 0.3707, 0.8707, 0]], "relaxed_in": "r²SCAN", "starting_structure": "a calculated one from the Alexandria database"}, "ground_state": {"method": "r²SCAN", "program": "dft", "energy_above_hull_meV_per_atom": 84, "magnetic_order": "none"}, "notes_on_the_results": {"notes": ["By Löwdin's projections, Ga's p orbital along the axis of Vzz holds 0.70 electrons, and the two across it 0.82 each on average. These counts move charge from anions to cations, so they compare only between sites with like neighbours, and to about 0.03 electron. In our tests an imbalance of under 0.2 electron followed the gradient poorly.", "At Nb, Ru1, Ru2 and Si, a coarser mesh of k-points may change the gradient by up to a quarter, or by 0.04 × 10²¹ V/m² where it is small."]}, "run_times": {"this_property": ["r²SCAN single point with electric field gradients, 2 runs (20 atoms): 15 s (324 k-points) and 25 s (650 k-points) on 16 vCPUs (Intel Xeon).", "r²SCAN single point (20 atoms, 324 k-points): 19 s on 16 vCPUs (Intel Xeon).", "Together these used 16 vCPU-minutes."]}}